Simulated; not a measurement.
{"formula": "Y3AlO6", "space_group": "Cmc2_1", "property": "surface energy and band edges", "of": {"face": "(1 3 1)", "terminations": ["O, with O at 1.11 Å beneath it as cut", "O, with 2 O at 0.14 Å, Y at 0.55 Å and O at 0.78 Å beneath it as cut"]}, "method": {"name": "r²SCAN on a slab", "program": "dft"}, "notes": ["The cut isn't flat, but goes round some atoms.", "The cut breaks 20.9 Y–O (2.18 to 2.57 Å) bonds per nm², for the two new faces together.", "The slab's two sides differ, so its energy and stress are their means, and any pair of numbers is in the order of the terminations.", "The slab is bare and stoichiometric. A learned potential (PET-OMat) chose its cut.", "The remaining notes are on the crystal's structure and ground state.", "The gap in r²SCAN is typically 20 to 30% too narrow, by our tests."], "caution": "Some of these results are doubtful; see the notes after them.", "values": {"mean_surface_energy_J_per_m2": null, "ionisation_energy_eV": null, "electron_affinity_eV": null}, "structure": {"cell": {"a": 8.818, "b": 11.051, "c": 5.355}, "sites": [["Y", "4a", 0, 0.1032, 0], ["Y", "8b", 0.1927, 0.3941, 0.0447], ["Al", "4a", 0, 0.3056, 0.5813], ["O", "4a", 0, 0.2864, 0.2539], ["O", "4a", 0, 0.4548, 0.7065], ["O", "8b", 0.153, 0.238, 0.7453], ["O", "8b", 0.1605, 0.0157, 0.2738]], "relaxed_in": "r²SCAN", "starting_structure": "a calculated one from the Materials Project", "slab": {"atoms": 120, "thickness_A": 17.2, "surface_cell": {"a": 8.87, "b": 10.32, "gamma": 96.4}}}, "ground_state": {"method": "r²SCAN", "program": "dft", "energy_above_hull_meV_per_atom": 15, "magnetic_order": "none"}, "notes_on_the_results": {"notes": ["Those differ slightly, which adds to the error of any difference between the runs, and can by itself fail a check.", "As cut, the slab has an electric field inside, from a polar cut or from charge that passes between its sides, and it wasn't relaxed. Another termination of this face needn't have one. Such a field tilts a slab's levels, and makes its energy depend on its thickness. So its figures are unreliable, and none is given as a value.", "The remaining notes are on the crystal's structure and ground state.", "Learned potentials relaxed some other structures of this formula and put them higher, and DFT didn't calculate them, so one may still be lower."], "on_the_method": {"known_error": "None applies, since it gives no value."}}, "run_times": {"this_property": ["The learned potential PET-OMat, first guess at the structure, which DFT may not use (20 atoms): 10 s on 4 vCPUs (Intel Xeon).", "The learned potential PET-OMat, screening and relaxations of candidate slabs, 4 runs (at most 128 atoms): from 72 s (1 face) to 8.8 min (13 faces) on 16 vCPUs, summing to 16 min.", "r²SCAN relaxation in a fixed cell (40 atoms, 9 k-points, cell with vacuum, 4 steps): 4 s on one H100 GPU.", "r²SCAN relaxation in a fixed cell (60 atoms, 9 k-points, cell with vacuum, 6 steps): 57 s on 4 vCPUs (AMD EPYC 9R45).", "r²SCAN single point, 4 runs: from 21 s (20 atoms, 48 k-points) to 39 s (20 atoms, 54 k-points) on 4 vCPUs, summing to 2.0 min.", "r²SCAN single point, 3 runs: from 20 s (60 atoms, 12 k-points, cell with vacuum) to 2.6 min (120 atoms, 6 k-points, cell with vacuum) on 16 vCPUs, summing to 4.8 min.", "r²SCAN single point (120 atoms, 40 k-points, cell with vacuum): 13 s on one H100 GPU.", "r²SCAN single point with band energies, 3 runs (60 atoms, 12 k-points, bands at 22 k-points, cell with vacuum): 29 to 54 s each on 16 vCPUs, summing to 1.9 min.", "HSE06 single point with band energies (20 atoms, 36 k-points, bands at 5 k-points): 18 s on 16 vCPUs (AMD EPYC).", "r²SCAN single point with band energies (20 atoms, 36 k-points, bands at 1 k-point): 15 s on 4 vCPUs (Intel Xeon Platinum 8259CL).", "HSE06 single point (40 atoms, 6 k-points, cell with vacuum): 2.9 min on 16 vCPUs (AMD EPYC).", "r²SCAN relaxation in a fixed cell, 4 runs (6 k-points, cell with vacuum): from 18 s (60 atoms, 5 steps) to 28 s (40 atoms, 6 steps) on 16 vCPUs, summing to 86 s.", "r²SCAN single point, 6 runs: from 17 s to 86 s (both of those: 40 atoms, 6 k-points, cell with vacuum) on 4 vCPUs, summing to 3.5 min.", "r²SCAN single point, 7 runs: from 16 s (60 atoms, 12 k-points, cell with vacuum) to 5.6 min (120 atoms, 42 k-points, cell with vacuum) on 16 vCPUs, summing to 17 min.", "HSE06 single point, 2 runs (40 atoms, 6 k-points, cell with vacuum): 41 to 53 s each on 16 vCPUs (AMD EPYC).", "Together these used 13 vCPU-hours and 17 s of an H100.", "These runs were for 6 cuts of its faces together."]}}